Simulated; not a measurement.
{"formula": "MnRuRhSb", "space_group": "F-43m", "property": "relaxed structure and formation energy", "method": {"name": "r²SCAN", "program": "dft", "known_error": "On magnetic metals in our tests, it missed measured formation enthalpies by 0.08 eV per atom and volumes by 2% on average. Its competing phases and elements may have used any of our builds. Put on one zero, their energies agreed within 0.13 meV per atom in nine of ten, but about one magnetic run in fifty ended in another state."}, "notes": ["A learned potential took the relaxation's first steps, and DFT finished it. No distortion of lower symmetry was looked for, except any that an order of spins or orbitals brings, so the crystal may be unstable against one.", "The values with spin–orbit coupling rest on a further run, with no atom moved and the spins started along c. All the others leave it out.", "The hull is built from a list of measured and predicted phases of these elements, in the same method. Most of those were relaxed by a learned potential and then loosely by DFT, which in a few left the potential's cell as it was.", "In our tests the cohesive energies of 22 transition metals missed by 0.4 eV per atom on average, and a compound carries its elements' errors in proportion.", "The states at the Fermi level are averaged over about 0.1 eV.", "Our list of phases has no other structure of this formula, so none was compared.", "r²SCAN can give a metal moments that are too large, or that the real one lacks, and can choose the wrong order."], "structure": {"cell": {"a": 6.238}, "sites": [["Mn", "4a", 0, 0, 0], ["Ru", "4c", 0.25, 0.25, 0.25], ["Rh", "4d", 0.75, 0.75, 0.75], ["Sb", "4b", 0.5, 0.5, 0.5]], "relaxed_in": "r²SCAN", "before_relaxation": {"source": "a calculated one from the Alexandria database", "space_group": "F-43m", "cell": {"a": 6.282}, "sites": [["Mn", "4a", 0, 0, 0], ["Ru", "4c", 0.25, 0.25, 0.25], ["Rh", "4d", 0.75, 0.75, 0.75], ["Sb", "4b", 0.5, 0.5, 0.5]]}}, "values": {"formation_energy_eV_per_atom": -0.371, "energy_above_hull_meV_per_atom": 16, "cohesive_energy_eV_per_atom": 4.75, "band_gap_eV": 0.0, "states_at_fermi_level_per_eV_per_atom": 0.36, "unenhanced_sommerfeld_coefficient_mJ_per_K2_per_mol_of_atoms": 0.85, "density_g_per_cm3": 10.41, "volume_Å3_per_atom": 15.17, "magnetic_order": "ferromagnetic", "kind_of_order_is_decided_in_this_method": true, "net_moment_μB_per_formula_unit": 5.01, "formation_energy_with_spin_orbit_eV_per_atom": -0.364, "band_gap_with_spin_orbit_eV": 0.0, "states_at_fermi_level_with_spin_orbit_per_eV_per_atom": 0.36, "dimensions_of_bonding": 3, "is_polar": false, "nearest_neighbours_Å": {"Mn–Rh": 2.7, "Mn–Ru": 2.7, "Ru–Sb": 2.7}, "neighbours": {"Mn": "4 Rh at 2.70 Å, 4 Ru at 2.70 Å and 6 Sb at 3.12 Å", "Ru": "4 Mn at 2.70 Å, 4 Sb at 2.70 Å and 6 Rh at 3.12 Å", "Rh": "4 Mn at 2.70 Å, 4 Sb at 2.70 Å and 6 Ru at 3.12 Å", "Sb": "4 Ru at 2.70 Å, 4 Rh at 2.70 Å and 6 Mn at 3.12 Å"}, "lowest_mixture_of_other_formulas": [{"formula": "Mn3Rh4Sb", "space_group": "I4/mmm", "share_of_atoms": 0.4, "formation_energy_eV_per_atom": -0.53, "structure_is_by_analogy": true}, {"formula": "Ru2MnSb", "space_group": "Fm-3m", "share_of_atoms": 0.4, "formation_energy_eV_per_atom": -0.24, "structure_is_from": "the Materials Project"}, {"formula": "RuRhSb2", "space_group": "P2_1/c", "share_of_atoms": 0.2, "formation_energy_eV_per_atom": -0.395, "structure_is_from": "our own calculations"}], "energy_above_that_mixture_meV_per_atom": 16}, "notes_on_the_results": {"notes": ["The formation energy is relative to antiferromagnetic δ-Mn (lower in r²SCAN than its usual form), hcp Ru, fcc Rh and rhombohedral Sb."]}, "run_times": {"relaxation_and_ground_state": ["The learned potential PET-OMat, first guess at the structure, which DFT may not use (4 atoms): 8 s on 4 vCPUs (AMD EPYC).", "r²SCAN single point, 7 runs (spin-polarised): from 5 s (4 atoms, 5×5×5 k-mesh) to 37 s (8 atoms, 720 k-points) on 4 vCPUs, summing to 98 s.", "r²SCAN single point, 2 runs (16 atoms, 256 k-points, spin-polarised, light settings): 13 to 14 s each on 16 vCPUs (AMD EPYC).", "r²SCAN relaxation (4 atoms, 9×9×9 k-mesh, spin-polarised, 4 steps): 13 s on 4 vCPUs (Intel Xeon).", "r²SCAN relaxation, 3 runs (spin-polarised): from 11 s (4 atoms, 15×15×15 k-mesh, 4 steps) to 18 s (8 atoms, 294 k-points, 7 steps) on 16 vCPUs (AMD EPYC), summing to 42 s.", "r²SCAN single point with band energies, 4 runs (4 atoms, 15×15×15 k-mesh, spin-polarised): from 15 s (bands at 2 k-points) to 23 s (bands at 132 k-points) on 4 vCPUs (AMD EPYC), summing to 73 s.", "r²SCAN single point with density of states (4 atoms, 13×13×13 k-mesh, spin-polarised): 18 s on 4 vCPUs (AMD EPYC).", "r²SCAN+SOC single point with density of states (4 atoms, 13×13×13 k-mesh): 29 s on 16 vCPUs (AMD EPYC).", "Together these used 40 vCPU-minutes."]}}